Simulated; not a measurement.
{"fragment": "RuOF", "formula": "RuOF", "covered_by": "O*, 4 in the cell, or 3.9 a nm²", "face": "Ru(0001)", "about": "Part of a network of reactions for the thermal atomic layer deposition of Ru on itself. The slab was cut from the crystal at rev-vdW-DF2's lattice (a = 2.711, c = 4.276 Å), and is 6.4 Å thick, with its lowest 50% of atoms held. In rev-vdW-DF2's tests of this slab with Cl, CO and an adatom, a finer k-mesh than the energies' moved an energy of adsorption by up to 0.01 eV (0.5%), a wider cell (where the site was the same) by 0.01 eV (0.6%), and more held layers by 0.07 eV (3.3%), where the percentages are of those energies' mean size.", "method": "Plane-wave PAW DFT in our DFT code. rev-vdW-DF2 made the structures and vibrations, from starts that learned potentials proposed, and r²SCAN+rVV10, optB88-vdW and RPBE are single points on those structures. optB88-vdW is close kin to rev-vdW-DF2, so their agreement shows little. RPBE has no dispersion, so it binds large fragments too weakly, to the slab and to each other. A star marks what is adsorbed. Energies are electronic, with no zero-point energy unless they say so. PET-MAD ran with D3 dispersion. The slab is Ru64, with its lowest 32 atoms held, in a cell of 1.02 nm² by 22.5 Å, with a dipole correction. Its k-mesh is 2×2 shifted for structures and 3×3 shifted for energies, which are extrapolated from a Gaussian smearing of 0.2 eV. Each energy had a search for lower electronic states. rev-vdW-DF2's also tested for a magnet, and the other methods have spin only where it found one. In a bond or a structure the slab's atoms are marked (s) and the layer's (l), and z is from the slab's highest atom under the layer alone. Atoms count as bonded within 1.22 times the sum of their covalent radii plus 0.1 Å, and hollows of different stacking aren't told apart. Wavenumbers are with the slab held still, so by the reduced mass the stretch of a bond to one of its atoms is too low, by up to about half where that atom is much the lighter. The layer is held still too, so the stretch of a heavy atom's bond to one of its light atoms can be several times too low. The layer's copies are spectators, and whatever the equation names is added to them. Every structure has that same count, which stay whole on the slab but are arranged anew, and its energy is taken against the layer alone, as its own search arranged it, which needn't be the lowest way. What is added can squeeze the spectators into the rest of a small cell, which can cost more than on a wide face at this coverage. Only a metal atom that is added, bare or in a complex, may bond to spectators, and not if one of its ligands is their like. Any other bond to one counts as another species, and so as another step. Whether such a layer would form, or last at a process's temperature, isn't tested here.", "the_layer_alone_in_rev-vdW-DF2": {"copies_by_their_bonds": {"O to 3 Ru": 4}}, "known_errors": ["Against 9 binding energies of H, O and small molecules on Ru, Rh and Ir, derived from measurements, the mean absolute error was 0.33 eV (29% of the mean size) in rev-vdW-DF2, 0.49 (43%) in r²SCAN+rVV10, 0.33 (29%) in optB88-vdW and 0.29 (25%) in RPBE. In rev-vdW-DF2, all of them were too strong. RPBE's error is mostly that of NH₃ and two alkanes, which it binds too weakly or not at all. In rev-vdW-DF2, 7 differences between them of over 0.2 eV (0.61 on average) were 25% off, and 100% had the right sign. So rev-vdW-DF2 missed our pass mark (0.2 eV and 25%, with differences under 50% off and 85% right in sign). Trends between faces are barely tested. No measured case had a halogen, a precursor or a large ligand, or was on Mo or a compound.", "In all 26 whole reactions that were checked against tabulated enthalpies (of metal halides, carbonyls and RuO₄), all four methods put the way from the gaseous precursor to the film too far uphill, by a mean 1.6 to 1.9 eV a molecule (47% to 57% of the mean size). Their spread doesn't show this error, and how it's shared among the steps is unknown.", "That check is of clean faces. Among spectators only two values were checked, water's binding among O on Ru and CO's barrier to burning among O on Rh (with 0.44 of a layer, against the measured 0.5), and the mean absolute error was 0.18 eV (20% of the mean size) in rev-vdW-DF2, 0.33 (37%) in r²SCAN+rVV10, 0.18 (21%) in optB88-vdW and 0.27 (30%) in RPBE. These are too few for a pass.", "A lower arrangement may exist. A fragment that is no step's reactant has seldom had such a start.", "Of 161 random states and tops on covered faces, a search twice as long from another seed found one lower by over 0.1 eV for 29 (18%), by 1.12 eV at most, and only a higher one for 25. It found one for 1 of the 2 that had none.", "In 14 random cases with no spin in the narrower cells, VASP's r²SCAN+rVV10 gave the saddles' heights over their two ends within 0.008 eV of this program's on average (1.0% of their mean size), and 0.04 eV at worst."], "search": "The learned potential PET-MAD relaxed 56 starts, and then 32 changes to the lowest. Another learned potential relaxed the lowest again. DFT relaxed 5 of the proposed structures.", "reaction": "RuOF(g) → RuOF*", "its_energy_eV": {"covered": {"rev-vdW-DF2": -4.32, "r²SCAN+rVV10": -4.51, "optB88-vdW": -4.23, "RPBE": -3.17, "range": "1.34 eV, 33% of their mean size (0.28 eV without RPBE)", "signs": "agree"}, "clean": {"rev-vdW-DF2": -4.97, "r²SCAN+rVV10": -5.29, "optB88-vdW": -4.9, "RPBE": -3.94}}, "rise_from_the_clean_face_eV": {"rev-vdW-DF2": 0.65, "r²SCAN+rVV10": 0.78, "optB88-vdW": 0.68, "RPBE": 0.77, "range": "0.13 eV, 18% of their mean size (0.13 eV without RPBE)", "signs": "agree"}, "in_rev-vdW-DF2": {"bonded": "Ru to 3 Ru; O to 2 Ru", "bonded_on_the_clean_face": "Ru to 3 Ru; O to 1 Ru", "bonds_to_the_slab_Å": {"Ru1–Ru(s)": [2.34, 2.58, 2.62], "O3–Ru(s)": [2.0, 2.13]}, "own_bonds_Å": {"Ru1–F2": 1.87, "Ru1–O3": 1.94}, "bader_charge_e": -0.7, "bader_charges_e": {"Ru1": 0.72, "F2": -0.57, "O3": -0.85}, "work_function_eV": {"the_layer_alone": 5.46, "with_it": 5.91}, "wavenumbers_cm-1": "68 82 102 156 194 263 439 525 612", "to_the_nearest_spectators_Å": ["O3–O(l) 3.63", "Ru1–O(l) 4.98", "Ru1–O(l) 5.16"], "structure_Å": "Ru1 0.00 0.00 1.85; F2 1.26 0.17 3.23; O3 -1.92 0.01 1.58; Ru(s) -1.48 -1.17 0.04; Ru(s) 1.36 -1.16 -0.01; Ru(s) -0.02 1.37 -0.04; Ru(s) -2.68 1.20 -0.01; O(l) -5.50 -0.35 1.14; O(l) -0.04 -4.95 1.25; O(l) 2.59 4.41 1.17"}, "notes": ["Each method takes the free molecule at its own lowest spin, with 1 unpaired electron in rev-vdW-DF2, but 3 in r²SCAN+rVV10. On the surface they all began from rev-vdW-DF2's spin, so one that favours another may bind it too weakly, by up to several tenths of an eV."], "run_times": ["a search for a fragment's layers with the learned potential PET-MAD (82 atoms): 707 s on 16 vCPUs (AMD EPYC).", "anneals by molecular dynamics, and relaxations with a learned potential, and not DFT (68 atoms): 100 s on one shared H100.", "relaxations with a learned potential, and not DFT, 2 runs (68 to 71 atoms): 1 s each on one shared H100.", "rev-vdW-DF2 relaxation of a slab in our DFT code, 9 runs (68 to 71 atoms): 27 to 244 s each on 16 vCPUs (AMD EPYC, Intel Xeon).", "rev-vdW-DF2 single point on a slab in our DFT code, with a search for lower electronic states, 3 runs (68 to 71 atoms): 15 to 477 s each on 16 vCPUs (AMD EPYC).", "a search for a fragment's poses with the learned potential PET-MAD (67 atoms): 447 s on 16 vCPUs (AMD EPYC).", "a search for a fragment's poses among spectators with the learned potential PET-MAD (71 atoms): 184 s on 16 vCPUs (Intel Xeon).", "r²SCAN+rVV10 single point on a slab in our DFT code, with a search for lower electronic states, 2 runs (68 to 71 atoms): 116 to 140 s each on 16 vCPUs (AMD EPYC).", "optB88-vdW single point on a slab in our DFT code, with a search for lower electronic states, 2 runs (68 to 71 atoms): 42 to 75 s each on 16 vCPUs (AMD EPYC, Intel Xeon).", "RPBE single point on a slab in our DFT code, with a search for lower electronic states, 2 runs (68 to 71 atoms): 25 to 81 s each on 16 vCPUs (AMD EPYC, Intel Xeon).", "rev-vdW-DF2 force constants of an adsorbate by finite differences in our DFT code (71 atoms): 264 s on 16 vCPUs (AMD EPYC)."]}